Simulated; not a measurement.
{"formula": "Ag(AsF6)F", "space_group": "Imma", "property": "band gap and magnetic moments under pressure", "method": {"name": "r²SCAN, from cells of slightly less and more volume with the shape and atoms relaxed, at 0 K", "program": "dft", "known_error": "In our tests of r²SCAN on nine mostly stiff crystals without moments, the gap's dE/d ln V was on average 1.0 eV from the measured one and its dE/dP 7 meV per GPa, though a soft crystal's error per GPa can be many times that, and those tests say nothing of a magnet's slopes."}, "notes": ["The remaining notes are on the crystal's structure and ground state.", "r²SCAN can choose the wrong magnetic order, or give one to a crystal that really has none."], "caution": "Some of these results are doubtful; see the notes after them.", "structure": {"cell": {"a": 7.554, "b": 11.202, "c": 6.528}, "sites": [["Ag", "4c", 0.25, 0.25, 0.25], ["As", "4a", 0, 0, 0], ["F", "4e", 0, 0.25, 0.3576], ["F", "8h", 0, 0.0011, 0.262], ["F", "16j", 0.1646, 0.1112, 0.9983]], "relaxed_in": "r²SCAN", "starting_structure": "a guess, made by putting other elements into another crystal's structure, and relaxing or resizing it with learned potentials"}, "values": {"gap_slope_with_pressure_meV_per_GPa": 12.2, "gap_slope_with_log_volume_eV": -0.1, "least_direct_gap_slope_with_log_volume_eV": -0.26, "log_moment_slope_with_log_volume": -0.28, "hydrostatic_bulk_modulus_GPa": 7.8}, "ground_state": {"method": "r²SCAN", "program": "dft", "energy_above_hull_meV_per_atom": 0, "band_gap_eV": 1.15, "magnetic_order": "antiferromagnetic"}, "notes_on_the_results": {"notes": ["With 2% less and more volume (steps of 0.02 in ln V), and the shape and atoms relaxed, in the same magnetic order, the pressure changes by +0.18 and −0.14 GPa, which is a bulk modulus of 7.8 GPa. Each 1% of volume changes a by 0.10%, b by −0.17% and c by 1.06%.", "The r²SCAN gap changes by +2 meV when squeezed and by −2 meV when stretched, so dE/d ln V is −0.10 eV and dE/dP is 12.2 meV per GPa.", "The least direct gap changes by +5 meV when squeezed and by −5 meV when stretched, so its dE/d ln V is −0.26 eV and its dE/dP is 33.5 meV per GPa.", "The integral of the spin density's size, which is 0.08 μB per atom, changes by +0.54% when squeezed and by −0.59% when stretched, so d ln m/d ln V is −0.28.", "A slope of under 1 eV in the volume is within the method's error, so even its sign is unsure.", "The remaining notes are on the crystal's structure and ground state.", "Without a U, the gap in r²SCAN of a compound with moments on an open d shell can be several times too narrow."]}, "run_times": {"this_property": ["r²SCAN relaxation in a fixed cell, 8 runs (18 atoms, 144 k-points, spin-polarised): from 19 s (2 steps) to 42 s (5 steps) on 16 vCPUs (AMD EPYC), summing to 4.0 min.", "r²SCAN single point with band energies, 3 runs (18 atoms, 144 k-points, bands at 54 k-points, spin-polarised): 20 to 22 s each on 16 vCPUs (AMD EPYC), summing to 63 s.", "Together these used 81 vCPU-minutes."]}}